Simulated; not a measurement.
{"formula": "YAgCr2O8", "space_group": "I-4", "property": "Bader charges", "method": {"name": "r²SCAN, with Bader's analysis of the density", "program": "our DFT code", "known_error": "In our tests on over 100 crystals, our DFT code's and VASP's mean charges of an element differed by 0.01 e in the median, and by about 0.3 e at most, in perchlorates, where our DFT code's match a calculation with all the electrons."}, "notes": ["A Bader charge is not an oxidation state: in a salt it's usually smaller, and in an alloy it also counts how the atoms share the space.", "Our own script averages the atoms' charges, and gives any maximum of the density on a bond between two like atoms of a non-metal or metalloid to those atoms.", "The remaining notes are on the crystal's structure and ground state.", "The gap in r²SCAN is typically 20 to 30% too narrow, by our tests."], "values": {"mean_charges_e": {"Ag": 0.89, "Y": 2.35, "Cr": 2.21, "O": -0.96}, "mean_basin_volumes_Å3": {"Ag": 15.8, "Y": 12.4, "Cr": 6.7, "O": 12.8}}, "structure": {"cell": {"a": 5.024, "c": 11.407}, "sites": [["Ag", "2a", 0, 0, 0], ["Y", "2c", 0, 0.5, 0.25], ["Cr", "2b", 0, 0, 0.5], ["Cr", "2d", 0, 0.5, 0.75], ["O", "8g", 0.12, 0.2427, 0.4178], ["O", "8g", 0.1363, 0.7453, 0.8254]], "relaxed_in": "r²SCAN", "starting_structure": "a calculated one, made by putting other elements into a structure from the Materials Project or the Crystallography Open Database and relaxing it with the learned potential PET-OMat"}, "ground_state": {"method": "r²SCAN", "program": "our DFT code", "energy_above_hull_meV_per_atom": 7, "magnetic_order": "none"}, "run_times": {"this_property": ["Our DFT code, r²SCAN single point with Bader charges (12 atoms, 256 k-points): 28 s on 4 vCPUs (AMD EPYC)."]}}